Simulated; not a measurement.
{"formula": "Mg2Rh5AlB2", "space_group": "P4/mbm", "property": "Seebeck coefficient against doping and temperature", "of": {"carriers": "holes"}, "method": {"name": "Boltzmann equation at a constant relaxation time, on r²SCAN's bands with spin–orbit coupling", "program": "The DFT code and BoltzTraP2 26.3.1", "known_error": "In our tests on six undoped semimetals at 300 K, it had the wrong sign in four, and missed the measured coefficients by 9 to 177 μV/K. In later tests with the DFT code on ScAs and WSi₂, whose bands overlap by over 1 eV, it had the right signs, and missed their small coefficients by up to 7 μV/K. Our only test on a doped crystal whose bands overlap by over 0.1 eV in r²SCAN was Cu₃SbSe₄, which is really a semiconductor, and there it missed measured coefficients by up to 340 μV/K. Our checks add no k-points between the lines that a note describes, so a value can occasionally be off by several times what they show, above all where many bands cross near an edge, as in a supercell."}, "notes": ["Each mass is that of one parabolic band with as many holes and the same conductivity or Seebeck coefficient. Those are of the holes alone, and count the undoped crystal's own among them.", "The values without an axis are for grains of all orientations side by side.", "While one sign of carrier conducts, the coefficient depends on how the relaxation time changes with energy, and not on its length. The second set of values has scattering in proportion to the density of states, which in doped crystals missed measurements by more, nearly always falling short, and sometimes had the wrong sign. Among undoped semimetals it had the measured sign in CoSi, NbP, NbAs, TaAs and ScAs, but on r²SCAN's bands not in Fe₂VAl.", "Doping only moves the Fermi level in the static crystal's bands, which is crude at 10²¹ per cm³. Phonon drag and polarons are left out, and whether the crystal can be so doped or so heated isn't calculated."], "caution": "Some of these results are doubtful; see the notes after them.", "structure": {"cell": {"a": 9.324, "c": 2.907}, "sites": [["Mg", "4g", 0.1762, 0.6762, 0], ["Rh", "2c", 0, 0.5, 0.5], ["Rh", "8j", 0.0708, 0.2149, 0.5], ["Al", "2a", 0, 0, 0], ["B", "4g", 0.3739, 0.8739, 0]], "relaxed_in": "r²SCAN", "starting_structure": "a calculated one from the Materials Cloud three-dimensional crystals database, as copied in the data set Massive Atomic Diversity"}, "values": {"net_doping_per_cm3": [1e+18, 1e+19, 1e+20, 1e+21], "seebeck_coefficient_microvolt_per_K": {"300 K": [8, 8, 8, 8], "600 K": [16, 16, 16, 14], "900 K": [23, 23, 23, 20]}, "seebeck_coefficient_with_scattering_by_density_of_states_microvolt_per_K": {"300 K": [6, 6, 6, 4], "600 K": [9, 9, 9, 7], "900 K": [13, 13, 13, 10]}, "seebeck_coefficient_by_axis_microvolt_per_K": {"a": {"300 K": [5, 5, 5, 4], "600 K": [9, 9, 9, 6], "900 K": [12, 12, 12, 7]}, "c": {"300 K": [11, 11, 11, 10], "600 K": [20, 20, 20, 19], "900 K": [30, 30, 30, 28]}}, "conductivity_over_relaxation_time_1e18_per_ohm_m_s": {"300 K": [350, 350, 350, 370], "600 K": [350, 350, 350, 370], "900 K": [350, 350, 350, 360]}, "conductivity_over_relaxation_time_by_axis_1e18_per_ohm_m_s": {"a": {"300 K": [210, 210, 220, 220], "600 K": [210, 210, 210, 220], "900 K": [210, 210, 210, 210]}, "c": {"300 K": [630, 630, 630, 670], "600 K": [630, 630, 630, 670], "900 K": [630, 630, 630, 670]}}, "undoped_seebeck_coefficient_microvolt_per_K": {"300 K": 8, "600 K": 16, "900 K": 23}, "undoped_seebeck_coefficient_with_scattering_by_density_of_states_microvolt_per_K": {"300 K": 6, "600 K": 9, "900 K": 13}, "undoped_seebeck_coefficient_by_axis_microvolt_per_K": {"a": {"300 K": 5, "600 K": 9, "900 K": 12}, "c": {"300 K": 11, "600 K": 20, "900 K": 30}}, "undoped_conductivity_over_relaxation_time_1e18_per_ohm_m_s": {"300 K": 350, "600 K": 350, "900 K": 350}, "undoped_conductivity_over_relaxation_time_by_axis_1e18_per_ohm_m_s": {"a": {"300 K": 210, "600 K": 210, "900 K": 210}, "c": {"300 K": 630, "600 K": 630, "900 K": 630}}, "undoped_carriers_of_each_sign_per_cm3": {"300 K": 6.5e+21, "600 K": 6.5e+21, "900 K": 6.5e+21}, "fermi_level_below_the_valence_band_top_eV": {"300 K": [0.54, 0.54, 0.54, 0.59], "600 K": [0.53, 0.53, 0.54, 0.58], "900 K": [0.53, 0.53, 0.54, 0.58]}, "conductivity_mass_in_electron_masses": {"300 K": [0.75, 0.75, 0.75, 0.77], "600 K": [0.75, 0.75, 0.75, 0.78], "900 K": [0.77, 0.77, 0.77, 0.8]}, "seebeck_mass_in_electron_masses": {"300 K": [1.5, 1.5, 1.5, 1.4], "600 K": [1.4, 1.4, 1.4, 1.3], "900 K": [1.3, 1.3, 1.3, 1.2]}, "highest_power_factor_over_relaxation_time_1e10_W_per_m_K2_s": {"300 K": null, "600 K": 8.9, "900 K": 18}, "doping_at_that_power_factor_per_cm3": {"300 K": null, "600 K": 1e+17, "900 K": 1e+17}, "seebeck_coefficient_at_that_power_factor_microvolt_per_K": {"300 K": null, "600 K": 16, "900 K": 23}, "overlap_of_these_bands_eV": 1.43}, "ground_state": {"method": "r²SCAN", "program": "dft", "energy_above_hull_meV_per_atom": 0, "magnetic_order": "none"}, "notes_on_the_results": {"notes": ["The undoped crystal's own electrons and holes change the coefficient by 10 μV/K or more up to 10²¹ per cm³ at 300 K, up to 10²¹ at 600 K and up to 10²¹ at 900 K, and the second set's often at heavier doping and lower temperature too. Those values hang on the overlap, and on giving electrons and holes the same relaxation time. r²SCAN can close a real gap.", "The bands have an overlap of 1.43 eV, against an overlap of 1.43 eV without spin–orbit coupling. A narrow gap or an overlap can change much with the method, and these results with it.", "Within 0.3 eV of their top, the valence bands have maxima at Z (one valley), at a point near k = (0.42, 0.12, 0.45) (16 valleys, 0.02 eV lower), at a point near k = (0.5, 0.5, 0.48) (2 valleys, shared by 2 bands, 0.05 eV lower), at a point near k = (0.42, 0.42, 0.41) (8 valleys, 0.05 eV lower) and further off at other points. Here k is in the reciprocal axes of the conventional cell. Valleys with a barrier of under 15 meV between them count as one. Where two bands cross, the interpolation can make the crossing look like a valley.", "The sums count the calculated bands' states within 1.2 eV of the band edges, with BoltzTraP2's limit on the Fermi function's argument (fd._FD_XMAX) set to 60. For the second set, our script finds the mean squared velocity at each energy in bins of 0.005 meV, on up to eight randomly shifted k-meshes.", "BoltzTraP2 interpolated the bands from 1,750 k-points that symmetry leaves distinct, and misses further points in and around the overlap by about 4 meV. The crystal's lattice planes lie up to 9.3 Å apart, so each k-point near a band edge was put on a line of 12 across the zone, at right angles to those planes. As a check, the sums were repeated with lines of half as many, and on a coarser mesh of the interpolated bands, each time with other random shifts. That changes the given tables of Seebeck coefficients and conductivities by 2% or less, with a coefficient's size taken as at least 86 μV/K and at most 500. Any that it changes by over 5%, or doesn't give, is null, as is an axis's coefficient wherever its conductivity is. So is any mass or power factor that rests on one, or itself changes by over 10%, or whose best doping isn't settled.", "If the real crystal has a gap, even HSE06 may leave it too narrow or closed, since the structure was relaxed without one, which can move the bonds that set it.", "The undoped values hang on the overlap, and the coefficient above all on the assumption that electrons and holes have the same relaxation time.", "The highest power factor is sought among the dopings of 10¹⁷ to 10²¹ per cm³ that give the coefficient the carriers' own sign, and leave the Fermi level within 0.5 eV of the overlap. At 600 and 900 K it is still rising at one of those limits. At 600 and 900 K its coefficient is under 100 μV/K in size, so the carriers' own conduction of heat would leave a poor thermoelectric."]}, "run_times": {"this_property": ["r²SCAN+SOC single point with band energies, 6 runs (20 atoms, 224 k-points): from 27 s (bands at 27 k-points) to 91 s (bands at 127 k-points) on 16 vCPUs (AMD EPYC), summing to 6.8 min.", "r²SCAN+SOC single point with band energies, 7 runs (20 atoms, 224 k-points, bands at 157 k-points): 67 s to 4.1 min each on 16 vCPUs (Intel Xeon), summing to 15 min.", "BoltzTraP2, band interpolation and Boltzmann transport, 3 runs (20 atoms, 31 bands): from 93 s (1,439 irreducible k-points) to 99 s (1,750 irreducible k-points) on 4 vCPUs (Intel Xeon), summing to 4.8 min.", "BoltzTraP2, band interpolation and search for valleys (20 atoms, 31 bands, 657 irreducible k-points): 10 s on 4 vCPUs (AMD EPYC).", "Together these used 6.2 vCPU-hours."]}}